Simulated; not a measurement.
{"material": "amorphous SiO₂/largely crystalline HfO₂ with an oxide layer of B, at 3.6×10¹⁴ cations/cm²", "family": "thinner and thicker dipole layers between amorphous silica and largely crystalline hafnia", "design": {"dopant": "B", "codopant": null, "share": 50, "cations": 4}, "added_cations_1e14_per_cm2": {"B": 3.63}, "method": "Learned potentials made this structure. NEP89 quenched the two films, and PET-MAD relaxed them, and then, with every mass set to 25 u, melted the middle of the stack at 5000 K, held it at 3200 K for 4.5 ps, cooled it to 1400 K in 9 ps and then to 100 K, and relaxed it. r²SCAN at 500 eV (PAW, Γ point, dipole correction) then relaxed it for up to 12 steps, towards 0.12 eV/Å. Atoms tagged 0 stayed where the potentials put them, and those tagged 2 moved as one body. The undoped stacks' and crystalline oxides' values were calculated beforehand in the DFT code, with the same PAW files. A threshold shift is the vacuum step of a blank, which is the same stack with a layer of HfO₂, less this stack's. The blank's layer has as many cations as this one. What HSE06 adds to the blank is taken from a blank with eight. No cell was tested for whether bonds still join the silica to the hafnia.", "check_against_measurements": "At this dose the method failed its check. With La, Al and Y, mean shifts from the blank were 0.165 V off, where predicting no shift gives 0.166, though the three came out in the measured order. From the stack with no layer, which wasn't the check's zero, they were 0.05 V off. The measured values were interpolated or scaled from other doses, and the other elements and quantities are unchecked at this one. No measured shift was compared for B.", "limits": "There is no silicon channel, gate metal or fixed charge, and the layer was put at the interface by hand. The potentials have no explicit long-range electrostatics. PET-MAD's energies favour large dipoles more than r²SCAN's do, so it probably exaggerates differences between layers. The slab's free faces can set its gap. The melt's height is fixed by an assumed volume for each oxide, which the added thickness mostly repeats.", "note": "This is one small glass. Its step scatters from glass to glass by 0.6 to 1.2 V, depending on the layer, so only the mean of many is a prediction. A state's shares are as the DFT code divides it among the atoms, and another division would give other shares.", "zero_of_the_shifts": "The blank only adds HfO₂ to HfO₂, which should shift nothing, yet its vacuum step lies 0.21 ± 0.05 V from that of the stack with no layer, for an unknown cause. So the zero of these shifts is unsure by about that much, and those from the blank were mostly more negative than the measured ones. This layer's mean shift is negative from the blank and positive from the stack with no layer, so the calculation doesn't show which way it moves a threshold.", "threshold_shift_of_all_cells_V": {"mean": -0.098, "standard_error": 0.08, "cells": 127, "mean_from_the_stack_with_no_layer": 0.111}, "r2SCAN": {"vacuum_step_hafnia_less_silica_eV": -1.617, "slab_gap_eV": 4.195, "highest_filled_state_shares": {"O": 0.94, "Si": 0.02, "Hf": 0.02, "B": 0.02}, "lowest_empty_state_shares": {"O": 0.4, "Si": 0.0, "Hf": 0.59, "B": 0.01}, "threshold_shift_V": -0.858, "largest_force_left_eV_per_angstrom": 0.103, "dopants": {"B": {"effective_coordination_number": 2.96, "oxygen_bond_angstrom": 1.371, "share_of_its_oxygens_on_Si": 0.42, "share_of_its_oxygens_on_Hf": 0.58}}, "Si_O_Si_bridges": 42, "oxygens_on_one_Si": 12, "O_O_bonds": 0}, "structure_from_the_learned_potentials": {"cell_angstrom": [10.5, 10.5, 28.0], "elements": "O O O O O O Si Si Si O O O Si O Si Si Si Si O O O O O Si O O O Si O O Si O O O Si O O O Si O O Si O O O O O Si Si O Si O O O O O Si O O Si O Si O Si Si Si O O Si O O O O Hf Hf O Hf Hf O O Hf O O O Hf O O O O O O O Hf O Hf O O O O O Hf Hf O O O Hf Hf Hf O Hf O Hf O O O Hf O Hf O O O O O Hf O O O O O Hf O O Hf O Hf O O O Hf O O Hf Hf O O O O O O O B B B B", "tags": "1100110000001101000110000111010110110110110000010000101110000101010101111222211212222121212221212122212221121111211212122121111222121111111122121111111111", "positions_angstrom": [[0.864, 5.307, 12.232], [3.252, 5.831, 11.127], [2.245, 6.961, 6.242], [9.739, 0.756, 5.455], [1.14, 1.212, 11.406], [6.71, 10.224, 10.677], [4.377, 3.445, 7.023], [8.325, 4.834, 6.804], [2.793, 5.748, 7.17], [3.972, 4.904, 6.391], [1.731, 2.239, 9.093], [9.006, 8.667, 5.783], [7.311, 1.844, 13.946], [0.323, 9.629, 12.697], [6.05, 4.673, 9.031], [7.88, 10.176, 11.785], [5.438, 9.182, 6.86], [8.047, 7.608, 6.58], [8.058, 1.578, 7.226], [2.499, 3.394, 11.448], [4.155, 8.123, 10.438], [2.16, 9.079, 7.993], [0.265, 2.458, 7.032], [9.608, 6.411, 8.815], [4.755, 3.789, 8.584], [6.849, 4.048, 10.34], [3.167, 4.798, 13.618], [0.141, 10.468, 11.292], [3.973, 8.956, 6.184], [8.747, 4.488, 12.206], [6.451, 1.424, 7.104], [6.825, 2.858, 12.772], [8.63, 2.489, 14.691], [10.213, 9.863, 7.662], [10.066, 4.816, 11.352], [0.03, 3.502, 10.542], [1.187, 9.284, 5.585], [5.537, 6.077, 9.646], [2.884, 4.213, 15.138], [9.506, 5.06, 7.916], [9.593, 6.029, 10.372], [2.474, 4.858, 12.153], [5.422, 9.258, 8.503], [1.712, 4.614, 7.642], [3.032, 2.526, 6.91], [6.487, 8.022, 6.453], [5.645, 2.652, 6.392], [4.04, 6.612, 9.943], [9.346, 2.083, 6.366], [3.34, 6.514, 8.483], [2.411, 8.58, 6.457], [6.914, 4.845, 7.65], [8.393, 8.699, 12.132], [8.411, 7.38, 8.189], [0.59, 9.478, 10.11], [9.14, 0.49, 11.116], [1.378, 2.589, 10.623], [0.404, 7.352, 8.586], [8.251, 6.157, 5.867], [1.647, 2.975, 7.664], [6.047, 0.08, 6.3], [1.84, 9.256, 13.299], [5.942, 1.275, 8.637], [7.15, 4.213, 11.952], [10.173, 9.781, 6.041], [5.561, 10.468, 9.577], [8.738, 3.546, 5.882], [4.169, 10.468, 10.471], [0.667, 8.96, 8.606], [2.713, 2.624, 15.023], [1.308, 7.883, 14.024], [0.19, 1.528, 15.444], [5.77, 6.247, 14.879], [2.006, 4.56, 21.012], [9.003, 4.554, 21.018], [0.254, 0.418, 20.721], [0.259, 7.143, 22.114], [5.94, 0.763, 16.835], [8.884, 9.391, 18.871], [7.257, 5.669, 20.734], [9.437, 7.85, 13.64], [7.257, 0.42, 20.728], [5.508, 6.0, 22.545], [0.238, 3.14, 20.53], [3.755, 1.89, 22.113], [3.963, 10.386, 16.786], [2.004, 0.75, 22.531], [5.422, 4.569, 18.801], [5.503, 3.188, 22.498], [2.149, 9.6, 18.937], [2.014, 8.443, 22.477], [3.773, 8.392, 20.525], [0.25, 1.892, 22.113], [9.93, 3.547, 16.45], [3.764, 7.146, 22.113], [4.052, 4.369, 16.406], [9.01, 8.441, 22.491], [5.633, 9.788, 18.818], [2.01, 6.004, 22.537], [1.997, 3.19, 22.48], [5.509, 9.805, 21.009], [9.254, 5.61, 16.688], [9.006, 0.745, 22.538], [3.758, 0.42, 20.719], [5.514, 8.442, 22.488], [7.157, 3.329, 18.379], [7.122, 8.474, 18.468], [5.509, 4.554, 21.021], [7.043, 9.478, 16.587], [3.675, 3.388, 18.343], [1.923, 4.31, 18.924], [5.472, 5.805, 16.752], [5.5, 0.745, 22.536], [7.618, 1.674, 17.538], [3.202, 7.404, 16.863], [7.253, 1.892, 22.12], [5.222, 2.142, 18.097], [9.005, 9.804, 21.011], [1.771, 5.19, 15.744], [9.012, 5.998, 22.542], [3.763, 3.141, 20.532], [9.993, 6.386, 15.066], [3.761, 5.667, 20.729], [2.052, 0.935, 15.853], [7.525, 0.431, 13.178], [7.239, 4.824, 16.91], [1.023, 9.324, 16.504], [8.996, 3.188, 22.496], [7.251, 3.138, 20.535], [2.007, 9.809, 21.005], [8.026, 7.43, 16.82], [0.255, 5.666, 20.728], [3.825, 8.846, 18.075], [2.25, 2.175, 17.607], [0.381, 3.021, 18.339], [0.119, 6.714, 17.562], [10.489, 1.12, 18.209], [8.861, 8.986, 15.116], [1.367, 7.153, 16.017], [5.496, 7.327, 18.06], [0.253, 8.391, 20.528], [7.261, 7.145, 22.12], [0.272, 9.703, 18.255], [7.263, 8.39, 20.53], [6.178, 1.587, 15.077], [2.456, 10.324, 14.284], [2.803, 9.166, 12.012], [9.063, 4.188, 18.806], [7.809, 6.748, 13.807], [6.267, 5.371, 12.677], [9.742, 2.479, 15.502], [6.613, 6.142, 13.779], [7.994, 8.621, 16.057], [3.685, 9.274, 10.977]]}, "structure_after_r2SCAN": {"cell_angstrom": [10.5, 10.5, 28.0], "elements": "O O O O O O Si Si Si O O O Si O Si Si Si Si O O O O O Si O O O Si O O Si O O O Si O O O Si O O Si O O O O O Si Si O Si O O O O O Si O O Si O Si O Si Si Si O O Si O O O O Hf Hf O Hf Hf O O Hf O O O Hf O O O O O O O Hf O Hf O O O O O Hf Hf O O O Hf Hf Hf O Hf O Hf O O O Hf O Hf O O O O O Hf O O O O O Hf O O Hf O Hf O O O Hf O O Hf Hf O O O O O O O B B B B", "tags": "1100110000001101000110000111010110110110110000010000101110000101010101111222211212222121212221212122212221121111211212122121111222121111111122121111111111", "positions_angstrom": [[0.813, 5.319, 12.184], [3.184, 5.88, 11.041], [2.245, 6.961, 6.242], [9.739, 0.756, 5.455], [1.07, 1.249, 11.406], [6.619, 10.234, 10.668], [4.377, 3.445, 7.023], [8.325, 4.834, 6.804], [2.793, 5.748, 7.17], [3.972, 4.904, 6.391], [1.731, 2.239, 9.093], [9.006, 8.667, 5.783], [7.194, 1.81, 13.802], [0.241, 9.648, 12.638], [6.05, 4.673, 9.031], [7.829, 10.173, 11.705], [5.438, 9.182, 6.86], [8.047, 7.608, 6.58], [8.058, 1.578, 7.226], [2.459, 3.428, 11.41], [4.224, 8.138, 10.447], [2.16, 9.079, 7.993], [0.265, 2.458, 7.032], [9.608, 6.411, 8.815], [4.755, 3.789, 8.584], [6.894, 4.041, 10.28], [3.155, 4.915, 13.495], [0.068, 10.513, 11.248], [3.973, 8.956, 6.184], [8.718, 4.464, 12.2], [6.451, 1.424, 7.104], [6.754, 2.79, 12.593], [8.492, 2.472, 14.536], [10.213, 9.863, 7.662], [10.018, 4.806, 11.325], [-0.008, 3.514, 10.49], [1.187, 9.284, 5.585], [5.543, 6.071, 9.656], [2.815, 4.26, 14.951], [9.506, 5.06, 7.916], [9.545, 6.037, 10.372], [2.422, 4.912, 12.061], [5.422, 9.258, 8.503], [1.712, 4.614, 7.642], [3.032, 2.526, 6.91], [6.487, 8.022, 6.453], [5.645, 2.652, 6.392], [4.058, 6.643, 9.92], [9.346, 2.083, 6.366], [3.34, 6.514, 8.483], [2.411, 8.58, 6.457], [6.914, 4.845, 7.65], [8.374, 8.69, 11.947], [8.411, 7.38, 8.189], [0.547, 9.517, 10.086], [9.07, 0.533, 11.057], [1.341, 2.606, 10.603], [0.404, 7.352, 8.586], [8.251, 6.157, 5.867], [1.647, 2.975, 7.664], [6.047, 0.08, 6.3], [1.774, 9.244, 13.173], [5.942, 1.275, 8.637], [7.13, 4.186, 11.892], [10.173, 9.781, 6.041], [5.505, 10.482, 9.553], [8.738, 3.546, 5.882], [4.085, 10.484, 10.396], [0.667, 8.96, 8.606], [2.694, 2.67, 14.768], [1.273, 7.852, 13.866], [0.137, 1.619, 15.164], [5.64, 6.43, 14.676], [1.864, 4.757, 20.71], [8.861, 4.751, 20.716], [0.112, 0.616, 20.418], [0.118, 7.341, 21.811], [5.804, 0.845, 16.659], [8.736, 9.581, 18.589], [7.115, 5.866, 20.431], [9.395, 7.852, 13.463], [7.115, 0.617, 20.425], [5.367, 6.197, 22.242], [0.097, 3.338, 20.227], [3.614, 2.088, 21.811], [3.822, 10.482, 16.562], [1.862, 0.948, 22.228], [5.277, 4.75, 18.527], [5.361, 3.385, 22.195], [2.023, 9.759, 18.653], [1.872, 8.641, 22.174], [3.631, 8.59, 20.223], [0.109, 2.089, 21.81], [9.802, 3.606, 16.198], [3.622, 7.343, 21.81], [3.984, 4.451, 16.168], [8.868, 8.638, 22.188], [5.511, 9.95, 18.517], [1.868, 6.201, 22.234], [1.856, 3.387, 22.177], [5.368, 10.002, 20.706], [9.078, 5.665, 16.471], [8.864, 0.943, 22.236], [3.617, 0.617, 20.416], [5.372, 8.639, 22.186], [6.999, 3.457, 18.088], [7.007, 8.612, 18.186], [5.367, 4.752, 20.719], [6.927, 9.579, 16.292], [3.548, 3.535, 18.084], [1.794, 4.461, 18.632], [5.296, 5.974, 16.536], [5.359, 0.942, 22.234], [7.489, 1.777, 17.317], [3.141, 7.413, 16.658], [7.112, 2.089, 21.818], [5.105, 2.291, 17.867], [8.863, 10.002, 20.709], [1.655, 5.16, 15.586], [8.87, 6.195, 22.24], [3.622, 3.338, 20.23], [9.921, 6.391, 14.87], [3.619, 5.865, 20.426], [1.991, 1.035, 15.62], [7.455, 0.367, 13.119], [7.06, 4.933, 16.623], [0.898, 9.273, 16.285], [8.855, 3.386, 22.194], [7.11, 3.336, 20.233], [1.866, 10.007, 20.703], [7.903, 7.526, 16.59], [0.114, 5.863, 20.425], [3.691, 8.938, 17.838], [2.15, 2.316, 17.345], [0.274, 3.135, 18.049], [-0.029, 6.725, 17.363], [10.431, 1.217, 17.868], [8.808, 9.031, 14.9], [1.256, 7.136, 15.858], [5.373, 7.478, 17.873], [0.112, 8.588, 20.225], [7.12, 7.343, 21.817], [0.14, 9.787, 17.984], [7.121, 8.587, 20.228], [6.006, 1.622, 14.882], [2.405, 10.322, 14.133], [2.688, 9.144, 11.861], [8.919, 4.352, 18.494], [7.733, 6.795, 13.654], [6.22, 5.327, 12.606], [9.643, 2.52, 15.273], [6.528, 6.207, 13.633], [7.889, 8.708, 15.805], [3.647, 9.278, 10.906]]}, "run_times": ["melt and quench of 2 cells with the learned potential PET-MAD, 64 runs (154 atoms): 2,157 to 5,452 s each on 4 vCPUs (AMD EPYC, Intel Xeon).", "r²SCAN relaxation, 128 runs (154 atoms): 102 to 802 s each on 16 vCPUs (AMD EPYC, Intel Xeon).", "HSE06 single point, 4 runs (154 atoms): 323 to 417 s each on 16 vCPUs (AMD EPYC)."]}